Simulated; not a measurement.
{"formula": "KBiSn2F8", "space_group": "P2/m", "property": "refractive index and optical absorption", "method": {"name": "r²SCAN with spin–orbit coupling, by independent particles, with the shift that would give HSE06's gap without the coupling, and without excitons, local fields or phonons", "program": "dft", "known_error": "In our tests it missed 15 measured gaps of compounds of Tl, Pb or Bi by 0.4 eV on average, mostly too low, and eight refractive indices were 4% too high."}, "notes": ["Each transition is smeared by 0.1 eV, which limits how well an onset is placed.", "The remaining notes are on the crystal's structure and ground state.", "Without spin–orbit coupling, the gap in r²SCAN+rVV10 of a compound of Pb, Bi or Po can be far wider than the real one, as it is in PbTe and Bi₂Te₃.", "With spin–orbit coupling a gap in r²SCAN+rVV10 is usually too narrow, so it needn't be nearer the real one than the gap without."], "caution": "The crystal's structure or ground state is in some doubt; see the notes after the results.", "structure": {"cell": {"a": 6.167, "b": 4.213, "c": 7.465, "beta": 91.28}, "sites": [["K", "1a", 0, 0, 0], ["Bi", "1c", 0, 0, 0.5], ["Sn", "2n", 0.4603, 0.5, 0.7471], ["F", "2m", 0.2495, 0, 0.2891], ["F", "2m", 0.2955, 0, 0.7323], ["F", "2n", 0.0985, 0.5, 0.6456], ["F", "2n", 0.2928, 0.5, 0.9891]], "relaxed_in": "r²SCAN+rVV10", "starting_structure": "a calculated one from the Alexandria database"}, "values": {"refractive_index_at_long_wavelengths": 1.83, "electronic_permittivity": 3.35, "refractive_index_at_589_nm": 1.89, "refractive_index_at_589_nm_by_polarisation": {"along a": 1.85, "along b": 1.85, "perpendicular to the ab plane": 1.97}, "birefringence_at_long_wavelengths": 0.095, "birefringence_at_589_nm": 0.123, "abbe_number": 19, "onset_of_direct_absorption_at_1_per_μm_eV": 3.44, "onset_above_band_gap_eV": 0.13, "onset_of_direct_absorption_at_10_per_μm_eV": 4.4, "direct_absorption_at_589_nm_per_μm": 0, "efficiency_of_an_ideal_solar_cell_0.5_μm_thick_by_direct_absorption_percent": 1.5}, "ground_state": {"method": "r²SCAN+rVV10", "program": "dft", "energy_above_hull_meV_per_atom": 71, "magnetic_order": "none"}, "notes_on_the_results": {"notes": ["Every transition is moved up by 0.65 eV, which without the coupling would make the least direct gap 4.05 eV, as in HSE06. The coupling narrows r²SCAN's least direct gap by 0.75 eV, to 2.66 eV, which the shift makes 3.31 eV. It narrows r²SCAN's band gap by 0.75 eV, and the same change turns the 4.05 eV in HSE06 into 3.31 eV.", "Some polarisation reaches 1 per μm at 3.40 eV, and at 4.26 eV all of them do, a spread of 0.86 eV. The first polarisation lies along b and the last at 9° from c, 90° apart.", "Up to 10 eV, the mean ε₂, smoothed by 0.1 eV, has peaks of 3.2 at 4.9 eV and 3.7 at 8.1 eV.", "Without the coupling, by the same functional and shift, absorption would reach 1 per μm at 4.10 eV, which is 0.05 eV above its band gap of 4.05 eV; the spread between polarisations would be 0.76 eV; the index at 589 nm would be 1.86; the Abbe number would be 21.4; a film's efficiency would be 0.0%.", "The remaining notes are on the crystal's structure and ground state.", "The crystal's relaxation moved far from the starting structure."]}, "run_times": {"this_property": ["r²SCAN single point, 2 runs (12 atoms): 8 s (48 k-points) and 28 s (200 k-points) on 4 vCPUs (Intel Xeon).", "r²SCAN single point with band energies (12 atoms, 48 k-points, bands at 117 k-points): 5 s on 16 vCPUs (Intel Xeon).", "r²SCAN single point with band energies, 2 runs (12 atoms, 48 k-points): 9 s (bands at 15 k-points) and 11 s (bands at 36 k-points) on 4 vCPUs (Intel Xeon).", "HSE06 single point with band energies (12 atoms, 45 k-points, bands at 9 k-points): 20 s on 16 vCPUs (Intel Xeon).", "r²SCAN+SOC single point with band energies (12 atoms, 48 k-points, with a search for the band edges over many further k-points): 27 s on 16 vCPUs (Intel Xeon).", "r²SCAN+SOC single point with independent-particle optics (12 atoms, 96 k-points, 2,592-point k-mesh for the optics, 190 bands): 16 min on 16 vCPUs (Intel Xeon).", "r²SCAN single point with independent-particle optics (12 atoms, 96 k-points, 2,592-point k-mesh for the optics, 95 bands): 78 s on 16 vCPUs (Intel Xeon).", "r²SCAN single point with independent-particle optics (12 atoms, 90 k-points, 45-point k-mesh for the optics, 95 bands, k·p interpolation between the k-points): 40 s on 4 vCPUs (Intel Xeon).", "Together these used 4.9 vCPU-hours."]}}